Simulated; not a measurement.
{"formula": "LaGa4", "space_group": "Imma", "property": "electric field gradients and quadrupole couplings", "method": {"name": "r²SCAN", "program": "dft", "known_error": "In our tests on 74 crystals, 83 quadrupole couplings of various elements lay typically 10% from the measured ones, and within 25% four times in five, though small ones can be far off."}, "notes": ["The gradients are for atoms at rest. Vzz is the tensor's principal value of largest size. A coupling is the size of eQVzz/h, for the isotope's tabulated quadrupole moment Q (Stone, IAEA, INDC(NDS)-0833, 2021). A site's number counts its element's sites in the structure's order."], "caution": "Some of these results are doubtful; see the notes after them.", "structure": {"cell": {"a": 4.475, "b": 6.673, "c": 13.809}, "sites": [["La", "4e", 0, 0.25, 0.3827], ["Ga", "4a", 0, 0, 0], ["Ga", "4e", 0, 0.25, 0.6097], ["Ga", "8h", 0, 0.054, 0.8027]], "relaxed_in": "r²SCAN", "starting_structure": "a calculated one from the Alexandria database"}, "values": {"sites": {"La": {"Vzz_1e21_V_per_m2": 0.43, "asymmetry": 0.49, "isotope": "139La", "quadrupole_coupling_size_MHz": 2.13, "highest_NQR_line_MHz": 0.446}, "Ga1": {"Vzz_1e21_V_per_m2": -6.1, "asymmetry": 0.94, "Vzz_axis": "at 41° to its shortest bond (to Ga)", "isotope": "69Ga", "quadrupole_coupling_size_MHz": 25.2, "highest_NQR_line_MHz": 14.4}, "Ga2": {"Vzz_1e21_V_per_m2": 2.95, "asymmetry": 0.85, "Vzz_axis": "along a", "isotope": "69Ga", "quadrupole_coupling_size_MHz": 12.2, "highest_NQR_line_MHz": 6.79}, "Ga3": {"Vzz_1e21_V_per_m2": -3.67, "asymmetry": 0.57, "Vzz_axis": "towards a neighbouring Ga", "isotope": "69Ga", "quadrupole_coupling_size_MHz": 15.2, "highest_NQR_line_MHz": 8.0}}}, "ground_state": {"method": "r²SCAN", "program": "dft", "energy_above_hull_meV_per_atom": 82, "magnetic_order": "none"}, "notes_on_the_results": {"notes": ["By Löwdin's projections, Ga1's p orbital along the axis of Vzz holds 0.71 electrons, and the two across it 0.58 each on average; Ga2's p orbital along the axis of Vzz holds 0.57 electrons, and the two across it 0.64 each on average; Ga3's p orbital along the axis of Vzz holds 0.73 electrons, and the two across it 0.66 each on average. These counts move charge from anions to cations, so they compare only between sites with like neighbours, and to about 0.03 electron. In our tests an imbalance of under 0.2 electron followed the gradient poorly.", "At La, a coarser mesh of k-points may change the gradient by up to a quarter, or by 0.04 × 10²¹ V/m² where it is small.", "Where the asymmetry is near 1, Vzz's sign and axis say little.", "The remaining notes are on the crystal's structure and ground state.", "Another structure of this formula, one built by analogy with a form of LaAl₄, in space group I4/mmm, lies 82 meV per atom below the crystal."]}, "run_times": {"this_property": ["r²SCAN single point with electric field gradients, 2 runs (10 atoms): 11 s (960 k-points) and 15 s (2,000 k-points) on 16 vCPUs (AMD EPYC).", "r²SCAN single point (10 atoms, 432 k-points): 51 s on 4 vCPUs (Intel Xeon).", "Together these used 10 vCPU-minutes."]}}